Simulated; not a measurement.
{"formula": "IrCuGa4", "space_group": "I4_1/amd", "property": "plasma frequency and Fermi velocity", "method": {"name": "r²SCAN", "program": "The DFT code and BoltzTraP2 26.3.1", "known_error": "In our tests on 28 metals, its plasma frequencies missed the measured ones by 13% in the median and were mostly too high, most of all in the magnets Fe and FeSn, at 1.7 and 2.6 times the measured."}, "notes": ["BoltzTraP2 interpolated the bands from 1724 irreducible k-points. The sums over the Fermi surface are at 300 K, without spin–orbit coupling. The plasma frequency is Drude's, unscreened. All electrons are taken to have one mean free path λ, which isn't calculated. Correlations that make electrons heavier are left out."], "structure": {"origin_choice": 2, "cell": {"a": 5.778, "c": 11.828}, "sites": [["Ir", "4a", 0, 0.75, 0.125], ["Cu", "4b", 0, 0.25, 0.375], ["Ga", "16f", 0.2537, 0, 0]], "relaxed_in": "r²SCAN", "starting_structure": "a calculated one from the Alexandria database"}, "values": {"plasma_frequency_eV": 6.15, "rms_fermi_velocity_1e5_m_per_s": 8.23, "resistivity_times_mean_free_path_1e-16_ohm_m2": 11.1, "lowest_plasma_frequency_eV": 5.81, "highest_plasma_frequency_eV": 6.32, "resistivity_times_mean_free_path_along_best_axis_1e-16_ohm_m2": 10.4, "resistivity_times_mean_free_path_along_worst_axis_1e-16_ohm_m2": 12.7}, "ground_state": {"method": "r²SCAN", "program": "dft", "energy_above_hull_meV_per_atom": 39, "magnetic_order": "none"}, "notes_on_the_results": {"notes": ["The plasma frequency is 6.32 eV in the ab plane and 5.81 along c, with a root mean square of 6.15. On their own k-mesh, these sums have 0.35 states per eV and atom at the Fermi level.", "The resistivity times λ is 10.4 × 10⁻¹⁶ Ω m² in the ab plane and 12.7 along c, with a harmonic mean of 11.1."]}, "run_times": {"this_property": ["r²SCAN single point with band energies (12 atoms, 245 k-points, bands at 46 k-points): 22 s on 4 vCPUs (Intel Xeon).", "r²SCAN single point with band energies, 9 runs (12 atoms, 245 k-points): from 7 s (bands at 105 k-points) to 37 s (bands at 657 k-points) on 16 vCPUs, summing to 3.3 min.", "BoltzTraP2, band interpolation and Boltzmann transport, 5 runs (12 atoms): from 6 s (7 bands, 105 irreducible k-points) to 30 s (7 bands, 1,724 irreducible k-points) on 4 vCPUs (AMD EPYC), summing to 66 s.", "Together these used 59 vCPU-minutes."]}}